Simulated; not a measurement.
{"material": "amorphous Y₀.₇Hf₀.₃O₁.₆₅ on 4H-SiC", "family": "amorphous insulators on GaN and silicon carbide", "design": {"channel": "4H-SiC", "host": "Y", "guest": "Hf", "share": 0.3, "nitrogen": 0}, "what": "one cell of amorphous Y₀.₇Hf₀.₃O₁.₆₅", "formula": "Hf11Y26O61", "method": "Quenched from the melt with the learned potential PET-MAD, which also gave the vibrations, and relaxed with its cell in r²SCAN (our DFT code). The gap with vibrations is from one snapshot, so its difference from the gap at rest is noisy. A gap is at Γ. It passes over one filled level for every 20 anions, and up to as many empty ones that are spread over fewer than ten atoms. The optical permittivity is from r²SCAN in VASP.", "check_against_measurements": {"summary": "Barriers for holes were compared with 18 photoemission values from three groups, mostly of simple oxides on GaN. A change of insulator within one group's values was 0.63 eV off, against 1.03 eV for predicting no change, but among the metal oxides alone it was hardly better than predicting no change. Barriers for electrons failed the same check (1.6 eV off, no better than no change), and oxynitrides, the interface's own dipole and the other properties are unchecked.", "properties": {"barrier for holes": {"bar": "missed, with an error in a change of 0.63 eV, where 0.5 was allowed and predicting no change gives 1.03", "least_change_taken_as_resolved": "0.65 eV"}}, "failed": {"barrier for electrons": "an error in a change of 1.63 eV, against a bar of 0.50 and 1.60 for predicting no change"}}, "known_limit": "Against 12 measured cases on GaN and SiC, ten of this method's conduction edges were within about 0.8 eV, as often high as low. MgO's was about 3 eV too low, and that of an oxide of Al and Ti 1.5 eV too high. So a change in the barrier for electrons between insulators was no better than predicting none.", "caveats": ["By our own rule, a cell is partly crystallised if its cations' strongest Bragg peak is over half a perfect crystal's. Glassy ones have 0.15 to 0.4 of it, and some lie between.", "The hybrid's gaps of these glasses can miss those of real films by about 2 eV either way. Silica's is 9.9 eV against a measured 8.9 (Afanas'ev and Stesmans, 2000), and MgO's barriers on GaN are 2.3 eV for holes and 0.1 for electrons, against a measured 1.2 and 2.8 (Supardan and colleagues, 2019)."], "quench_ps": 13.8, "partly_crystallised": false, "density_g_cm3": 6.262, "optical_permittivity_zz": 3.929, "gap_ev": {"r2scan": 4.299, "hse06": 5.306, "dielectric_dependent_pbe0": 6.087, "dielectric_dependent_pbe0_with_vibrations": 5.716}, "cations": {"Hf": {"anions_around": 5.818, "median_bond_angstrom": 2.096}, "Y": {"anions_around": 6.385, "median_bond_angstrom": 2.294}}, "largest_force_left_ev_angstrom": 0.039, "structure_from_learned_potential": {"lattice_angstrom": [[11.161, 0.0, 0.0], [0.0, 11.161, 0.0], [0.0, 0.0, 11.161]], "sites_fractional": [["O", 0.3036, 0.7481, 0.2031], ["O", 0.2921, 0.5302, 0.4162], ["O", 0.8377, 0.4685, 0.1116], ["O", 0.5984, 0.6716, 0.611], ["Hf", 0.592, 0.2441, 0.8611], ["Y", 0.9957, 0.597, 0.157], ["O", 0.4796, 0.0951, 0.8816], ["Hf", 0.8479, 0.8393, 0.2601], ["Y", 0.1344, 0.4254, 0.3529], ["O", 0.8033, 0.7148, 0.1305], ["O", 0.8115, 0.2065, 0.3908], ["Hf", 0.3548, 0.9076, 0.531], ["O", 0.4705, 0.2036, 0.3488], ["O", 0.4378, 0.0179, 0.1228], ["O", 0.905, 0.5825, 0.8577], ["Hf", 0.6585, 0.7743, 0.4773], ["Y", 0.07, 0.2892, 0.0387], ["O", 0.0903, 0.0359, 0.7022], ["Y", 0.343, 0.6493, 0.0537], ["Y", 0.7716, 0.7624, 0.9313], ["O", 0.8026, 0.6974, 0.3861], ["O", 0.407, 0.9266, 0.7058], ["Y", 0.1503, 0.1902, 0.585], ["O", 0.9522, 0.3429, 0.8908], ["Y", 0.4447, 0.2505, 0.5478], ["Y", 0.3215, 0.3984, 0.8002], ["Y", 0.6374, 0.0917, 0.3688], ["O", 0.3397, 0.9263, 0.352], ["Hf", 0.8, 0.3393, 0.2462], ["O", 0.6908, 0.3033, 0.0058], ["O", 0.8465, 0.064, 0.6345], ["O", 0.2205, 0.2573, 0.9062], ["O", 0.2764, 0.3211, 0.6322], ["Hf", 0.9155, 0.5754, 0.4654], ["Y", 0.7796, 0.1037, 0.0511], ["Y", 0.6075, 0.4873, 0.6672], ["Y", 0.9785, 0.1044, 0.3143], ["O", 0.1459, 0.7779, 0.7402], ["Y", 0.6661, 0.9894, 0.6797], ["O", 0.7261, 0.3641, 0.776], ["O", 0.674, 0.1885, 0.2034], ["Y", 0.1831, 0.6427, 0.579], ["Y", 0.5158, 0.9141, 0.9618], ["Y", 0.7942, 0.2576, 0.5742], ["Y", 0.9788, 0.4513, 0.7101], ["O", 0.9163, 0.4396, 0.3391], ["O", 0.4538, 0.3066, 0.9709], ["O", 0.0661, 0.4755, 0.5325], ["O", 0.5246, 0.4282, 0.4973], ["O", 0.3138, 0.0903, 0.5261], ["O", 0.9723, 0.1034, 0.9779], ["O", 0.9266, 0.2347, 0.1705], ["O", 0.1343, 0.0131, 0.2296], ["O", 0.7718, 0.8499, 0.5901], ["O", 0.0141, 0.7952, 0.1819], ["Y", 0.4753, 0.8496, 0.2392], ["Hf", 0.4649, 0.7344, 0.7378], ["O", 0.2242, 0.009, 0.9717], ["O", 0.9776, 0.2674, 0.6503], ["Y", 0.9359, 0.1386, 0.7935], ["O", 0.7277, 0.117, 0.8402], ["O", 0.6216, 0.1547, 0.5644], ["O", 0.7023, 0.9279, 0.0135], ["O", 0.6146, 0.8257, 0.8061], ["Y", 0.1576, 0.8222, 0.3142], ["O", 0.1094, 0.4383, 0.1584], ["O", 0.5458, 0.6829, 0.3448], ["O", 0.6398, 0.4312, 0.2649], ["O", 0.141, 0.6487, 0.0115], ["O", 0.3049, 0.2331, 0.1505], ["O", 0.5236, 0.7412, 0.0837], ["O", 0.3655, 0.7283, 0.5859], ["O", 0.8112, 0.4689, 0.5764], ["O", 0.1745, 0.8458, 0.5112], ["O", 0.6794, 0.5768, 0.9516], ["O", 0.9784, 0.6807, 0.6019], ["Hf", 0.4585, 0.5298, 0.364], ["Y", 0.2937, 0.111, 0.3021], ["O", 0.8822, 0.9946, 0.1786], ["O", 0.4469, 0.5596, 0.7791], ["O", 0.4985, 0.3208, 0.7273], ["O", 0.0611, 0.6315, 0.3494], ["Y", 0.6487, 0.596, 0.1473], ["O", 0.9538, 0.9188, 0.3978], ["Y", 0.5099, 0.3052, 0.1673], ["Hf", 0.7958, 0.4395, 0.9354], ["Y", 0.0514, 0.9446, 0.0558], ["Hf", 0.0627, 0.677, 0.8587], ["O", 0.1531, 0.5338, 0.7668], ["O", 0.5426, 0.9159, 0.5012], ["O", 0.1326, 0.2202, 0.3885], ["O", 0.678, 0.8986, 0.3116], ["Hf", 0.3398, 0.1495, 0.9965], ["O", 0.9626, 0.8245, 0.9102], ["O", 0.369, 0.7798, 0.8921], ["Y", 0.9729, 0.8854, 0.5921], ["Y", 0.2372, 0.9325, 0.7972], ["O", 0.4375, 0.5014, 0.1835]]}, "structure_after_r2scan": {"lattice_angstrom": [[10.874, -0.064, 0.124], [-0.064, 10.954, 0.314], [0.124, 0.314, 11.7]], "sites_fractional": [["O", 0.2976, 0.7564, 0.1974], ["O", 0.3014, 0.5094, 0.4168], ["O", 0.8276, 0.4717, 0.1195], ["O", 0.5966, 0.6774, 0.6123], ["Hf", 0.5976, 0.2437, 0.8535], ["Y", 0.997, 0.5953, 0.1607], ["O", 0.4725, 0.0953, 0.8764], ["Hf", 0.8487, 0.8333, 0.2635], ["Y", 0.1356, 0.426, 0.3532], ["O", 0.8039, 0.7273, 0.1299], ["O", 0.81, 0.2028, 0.3974], ["Hf", 0.3491, 0.9074, 0.5305], ["O", 0.4631, 0.2192, 0.3524], ["O", 0.4553, 0.0197, 0.1091], ["O", 0.8941, 0.6093, 0.8512], ["Hf", 0.6511, 0.7712, 0.4691], ["Y", 0.0694, 0.2989, 0.0422], ["O", 0.1025, 0.0392, 0.7045], ["Y", 0.3391, 0.6513, 0.0607], ["Y", 0.7793, 0.7693, 0.9332], ["O", 0.7976, 0.6864, 0.3843], ["O", 0.4159, 0.9269, 0.6952], ["Y", 0.1345, 0.2042, 0.5889], ["O", 0.9619, 0.3878, 0.9133], ["Y", 0.4413, 0.2501, 0.5522], ["Y", 0.32, 0.3929, 0.8025], ["Y", 0.6284, 0.0933, 0.3741], ["O", 0.3446, 0.9313, 0.3547], ["Hf", 0.7979, 0.3397, 0.2568], ["O", 0.6991, 0.2887, 0.9957], ["O", 0.8652, 0.0452, 0.6225], ["O", 0.2201, 0.2602, 0.9212], ["O", 0.2754, 0.3149, 0.6449], ["Hf", 0.9156, 0.5642, 0.4651], ["Y", 0.7815, 0.1122, 0.0682], ["Y", 0.6115, 0.4871, 0.6603], ["Y", 0.9757, 0.101, 0.3154], ["O", 0.1415, 0.7853, 0.7321], ["Y", 0.6585, 0.9744, 0.6637], ["O", 0.7288, 0.3953, 0.7915], ["O", 0.6718, 0.1954, 0.2109], ["Y", 0.184, 0.6297, 0.5813], ["Y", 0.5213, 0.9138, 0.9548], ["Y", 0.7953, 0.2368, 0.5835], ["Y", 0.9593, 0.4545, 0.7181], ["O", 0.9182, 0.4419, 0.3371], ["O", 0.4589, 0.3047, 0.9671], ["O", 0.0624, 0.4525, 0.5362], ["O", 0.5343, 0.4268, 0.501], ["O", 0.303, 0.0912, 0.5246], ["O", 0.968, 0.1156, 0.9789], ["O", 0.924, 0.2375, 0.1762], ["O", 0.1367, 0.0213, 0.2271], ["O", 0.7712, 0.8466, 0.5666], ["O", 0.0187, 0.7934, 0.1848], ["Y", 0.4724, 0.8549, 0.2317], ["Hf", 0.4655, 0.731, 0.7401], ["O", 0.23, 0.0015, 0.9702], ["O", 0.9652, 0.2602, 0.6886], ["Y", 0.9337, 0.0935, 0.7967], ["O", 0.7227, 0.1322, 0.7809], ["O", 0.616, 0.1465, 0.5557], ["O", 0.7156, 0.9511, 0.9846], ["O", 0.6214, 0.8224, 0.8049], ["Y", 0.1571, 0.8232, 0.3157], ["O", 0.1177, 0.4406, 0.1658], ["O", 0.5388, 0.6791, 0.3442], ["O", 0.6336, 0.431, 0.2727], ["O", 0.1368, 0.6478, 0.0079], ["O", 0.3129, 0.2273, 0.1519], ["O", 0.5238, 0.7519, 0.0839], ["O", 0.361, 0.7262, 0.5975], ["O", 0.8055, 0.4528, 0.5732], ["O", 0.1727, 0.8346, 0.5043], ["O", 0.6759, 0.5885, 0.9685], ["O", 0.9762, 0.6647, 0.5949], ["Hf", 0.4713, 0.5115, 0.3591], ["Y", 0.286, 0.1211, 0.3155], ["O", 0.8832, 0.994, 0.1828], ["O", 0.4491, 0.553, 0.7795], ["O", 0.5049, 0.3162, 0.7225], ["O", 0.0661, 0.6272, 0.3542], ["Y", 0.6478, 0.6013, 0.1503], ["O", 0.9596, 0.9072, 0.3905], ["Y", 0.5044, 0.3078, 0.1598], ["Hf", 0.791, 0.4493, 0.9453], ["Y", 0.0544, 0.9499, 0.0604], ["Hf", 0.0663, 0.6794, 0.8566], ["O", 0.1472, 0.5353, 0.7636], ["O", 0.5404, 0.9172, 0.4956], ["O", 0.1227, 0.2184, 0.3946], ["O", 0.6747, 0.8997, 0.3085], ["Hf", 0.3442, 0.1456, 0.0027], ["O", 0.9762, 0.8436, 0.9075], ["O", 0.3696, 0.7773, 0.8886], ["Y", 0.9777, 0.8735, 0.5812], ["Y", 0.2448, 0.9365, 0.7989], ["O", 0.4399, 0.505, 0.1781]]}, "run_times": ["r²SCAN and HSE06 on the channel's crystal in our DFT code (8 atoms): 8 s on 16 vCPUs (Intel Xeon).", "melt, quench and vibrations of the glass with PET-MAD, 6 runs (98 atoms): 1,055 to 2,148 s each on 4 vCPUs (AMD EPYC, Intel Xeon).", "r²SCAN relaxation of the glass in our DFT code, 6 runs (98 atoms): 150 to 453 s each on 16 vCPUs (AMD EPYC, Intel Xeon).", "levels of the glass in our DFT code, once with HSE06 and twice with dielectric-dependent PBE0, 6 runs (98 atoms): 297 to 705 s each on 16 vCPUs (AMD EPYC, Intel Xeon).", "melt and quench of the insulator on the channel with PET-MAD, 10 runs (270 atoms): 966 to 1,802 s each on 16 vCPUs (AMD EPYC, Intel Xeon).", "r²SCAN relaxation of the stack in our DFT code, 10 runs (366 atoms): 234 to 799 s each on 16 vCPUs (AMD EPYC, Intel Xeon)."]}